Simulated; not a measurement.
{"formula": "Ba2Zn4InGe3", "space_group": "P-4m2", "property": "electric field gradients and quadrupole couplings", "method": {"name": "r²SCAN", "program": "dft", "known_error": "In our tests on 74 crystals, 83 quadrupole couplings of various elements lay typically 10% from the measured ones, and within 25% four times in five, though small ones can be far off."}, "notes": ["The gradients are for atoms at rest. Vzz is the tensor's principal value of largest size. A coupling is the size of eQVzz/h, for the isotope's tabulated quadrupole moment Q (Stone, IAEA, INDC(NDS)-0833, 2021). A site's number counts its element's sites in the structure's order.", "Spin–orbit coupling is left out, which can move the gradients at and beside In. In our tests it moved some heavy elements' by next to nothing, and Bi's in Bi₂Se₃ by over half."], "caution": "Some of these results are doubtful; see the notes after them.", "structure": {"cell": {"a": 4.519, "c": 10.968}, "sites": [["Ba", "2g", 0, 0.5, 0.2377], ["Zn", "1a", 0, 0, 0], ["Zn", "1b", 0.5, 0.5, 0], ["Zn", "2g", 0, 0.5, 0.6409], ["In", "1c", 0.5, 0.5, 0.5], ["Ge", "1d", 0, 0, 0.5], ["Ge", "2g", 0, 0.5, 0.8746]], "relaxed_in": "r²SCAN", "starting_structure": "a calculated one from the Alexandria database"}, "values": {"sites": {"Ba": {"Vzz_1e21_V_per_m2": 4.72, "asymmetry": 0.58, "isotope": "137Ba", "quadrupole_coupling_size_MHz": 26.9, "highest_NQR_line_MHz": 14.2}, "Zn1": {"Vzz_1e21_V_per_m2": -1.68, "asymmetry": 0.0, "isotope": "67Zn", "quadrupole_coupling_size_MHz": 4.95, "highest_NQR_line_MHz": 1.48}, "Zn2": {"Vzz_1e21_V_per_m2": -1.92, "asymmetry": 0.0, "isotope": "67Zn", "quadrupole_coupling_size_MHz": 5.67, "highest_NQR_line_MHz": 1.7}, "Zn3": {"Vzz_1e21_V_per_m2": 2.32, "asymmetry": 0.9, "isotope": "67Zn", "quadrupole_coupling_size_MHz": 6.83, "highest_NQR_line_MHz": 1.84}, "In": {"Vzz_1e21_V_per_m2": -17.7, "asymmetry": 0.0, "Vzz_axis": "along c", "isotope": "115In", "quadrupole_coupling_size_MHz": 331, "highest_NQR_line_MHz": 55.1}, "Ge1": {"Vzz_1e21_V_per_m2": -11.0, "asymmetry": 0.0, "isotope": "73Ge", "quadrupole_coupling_size_MHz": 52.3, "highest_NQR_line_MHz": 8.71}, "Ge2": {"Vzz_1e21_V_per_m2": 1.74, "asymmetry": 0.09, "isotope": "73Ge", "quadrupole_coupling_size_MHz": 8.23, "highest_NQR_line_MHz": 1.37}}}, "ground_state": {"method": "r²SCAN", "program": "dft", "energy_above_hull_meV_per_atom": 11, "magnetic_order": "none"}, "notes_on_the_results": {"notes": ["By Löwdin's projections, In's p orbital along the axis of Vzz holds 1.05 electrons, and the two across it 0.70 each on average. These counts move charge from anions to cations, so they compare only between sites with like neighbours, and to about 0.03 electron. In our tests such counts followed large changes of a gradient, but not always those of about 10%.", "At Ba, Zn1, Zn2, Zn3, Ge1 and Ge2, a coarser mesh of k-points may change the gradient by up to a quarter, or by 0.04 × 10²¹ V/m² where it is small.", "Where the asymmetry is near 1, Vzz's sign and axis say little."]}, "run_times": {"this_property": ["r²SCAN single point with electric field gradients (10 atoms, 1,690 k-points): 27 s on 16 vCPUs (AMD EPYC).", "r²SCAN single point with electric field gradients (10 atoms, 784 k-points): 53 s on 4 vCPUs (AMD EPYC).", "r²SCAN single point (10 atoms, 384 k-points): 41 s on 4 vCPUs (AMD EPYC).", "Together these used 13 vCPU-minutes."]}}